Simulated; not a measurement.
{"formula": "RbCuZrS3", "space_group": "Cmcm", "property": "band gap", "method": {"name": "HSE06, without phonons or spin–orbit coupling, but for the values that name the coupling", "program": "dft", "known_error": "In our tests on nine compounds of Cu with an early transition metal, HSE06 was usually too wide, by 0.3 eV on average, and in two such oxides of Ag it was within 0.25."}, "values": {"band_gap_eV": 1.5, "gap_type": "direct", "valence_top_at": "Γ", "conduction_bottom_at": "Γ", "least_direct_gap_eV": 1.5, "band_gap_with_spin_orbit_eV": 1.49}, "measured": ["Measured: band gap 1.44 eV (diffuse reflectance)."], "structure": {"cell": {"a": 3.767, "b": 14.742, "c": 9.83}, "sites": [["Rb", "4c", 0, 0.2571, 0.25], ["Cu", "4c", 0, 0.5345, 0.25], ["Zr", "4a", 0, 0, 0], ["S", "4c", 0, 0.9416, 0.25], ["S", "8f", 0, 0.3841, 0.553]], "relaxed_in": "r²SCAN", "starting_structure": "a calculated one from the Alexandria database"}, "ground_state": {"method": "r²SCAN", "program": "dft", "energy_above_hull_meV_per_atom": 0, "band_gap_eV": 0.85, "magnetic_order": "none"}, "notes_on_the_results": {"notes": ["The gap with spin–orbit coupling is HSE06's, less the 0.01 eV that the coupling takes from the gap in r²SCAN on this structure."]}, "run_times": {"this_property": ["HSE06 single point with band energies (12 atoms, 81 k-points, bands at 5 k-points): 21 s on 16 vCPUs (AMD EPYC).", "r²SCAN+SOC single point with band energies (12 atoms, 81 k-points, with a search for the band edges over many further k-points): 10 s on 16 vCPUs (AMD EPYC).", "Together these used 8.3 vCPU-minutes.", "Of these, the runs added for a study of the band edges with spin–orbit coupling (methods run: r²SCAN+SOC) used 2.7 vCPU-minutes.", "A calculation may also rest on runs that weren't added for it."]}}